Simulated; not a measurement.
{"formula": "Sc6NbIn5", "space_group": "Cmmm", "property": "electric field gradients and quadrupole couplings", "method": {"name": "r²SCAN", "program": "dft", "known_error": "In our tests on 74 crystals, 83 quadrupole couplings of various elements lay typically 10% from the measured ones, and within 25% four times in five, though small ones can be far off."}, "notes": ["The gradients are for atoms at rest. Vzz is the tensor's principal value of largest size. A coupling is the size of eQVzz/h, for the isotope's tabulated quadrupole moment Q (Stone, IAEA, INDC(NDS)-0833, 2021). A site's number counts its element's sites in the structure's order.", "Spin–orbit coupling is left out, which can move the gradients at and beside In. In our tests it moved some heavy elements' by next to nothing, and Bi's in Bi₂Se₃ by over half."], "caution": "Some of these results are doubtful; see the notes after them.", "values": {"sites": {"Sc1": {"Vzz_1e21_V_per_m2": 1.81, "asymmetry": 0.99, "isotope": "45Sc", "quadrupole_coupling_size_MHz": 9.6, "highest_NQR_line_MHz": 1.84}, "Sc2": {"Vzz_1e21_V_per_m2": -1.91, "asymmetry": 0.18, "isotope": "45Sc", "quadrupole_coupling_size_MHz": 10.2, "highest_NQR_line_MHz": 2.17}, "Nb": {"Vzz_1e21_V_per_m2": 3.48, "asymmetry": 0.57, "isotope": "93Nb", "quadrupole_coupling_size_MHz": 26.9, "highest_NQR_line_MHz": 4.36}, "In1": {"Vzz_1e21_V_per_m2": -9.17, "asymmetry": 0.23, "Vzz_axis": "along c", "isotope": "115In", "quadrupole_coupling_size_MHz": 171, "highest_NQR_line_MHz": 28.4}, "In2": {"Vzz_1e21_V_per_m2": 8.48, "asymmetry": 0.53, "Vzz_axis": "along c", "isotope": "115In", "quadrupole_coupling_size_MHz": 158, "highest_NQR_line_MHz": 25.8}, "In3": {"Vzz_1e21_V_per_m2": -2.08, "asymmetry": 0.23, "Vzz_axis": "along c", "isotope": "115In", "quadrupole_coupling_size_MHz": 38.9, "highest_NQR_line_MHz": 6.46}}}, "structure": {"cell": {"a": 5.002, "b": 15.022, "c": 7.014}, "sites": [["Sc", "4k", 0, 0, 0.247], ["Sc", "8n", 0, 0.3359, 0.2387], ["Nb", "2b", 0.5, 0, 0], ["In", "2c", 0.5, 0, 0.5], ["In", "4i", 0, 0.1559, 0], ["In", "4j", 0, 0.1701, 0.5]], "relaxed_in": "r²SCAN", "starting_structure": "a calculated one from the Alexandria database"}, "ground_state": {"method": "r²SCAN", "program": "dft", "energy_above_hull_meV_per_atom": 29, "magnetic_order": "none"}, "notes_on_the_results": {"notes": ["By Löwdin's projections, In1's p orbital along the axis of Vzz holds 1.00 electrons, and the two across it 0.83 each on average; In2's p orbital along the axis of Vzz holds 0.80 electrons, and the two across it 0.94 each on average; In3's p orbital along the axis of Vzz holds 0.85 electrons, and the two across it 0.84 each on average. These counts move charge from anions to cations, so they compare only between sites with like neighbours, and to about 0.03 electron. In our tests an imbalance of under 0.2 electron followed the gradient poorly.", "At Sc1, Sc2 and Nb, a coarser mesh of k-points may change the gradient by up to a quarter, or by 0.04 × 10²¹ V/m² where it is small.", "Where the asymmetry is near 1, Vzz's sign and axis say little."]}, "run_times": {"this_property": ["r²SCAN single point with electric field gradients (12 atoms, 756 k-points): 13 s on 16 vCPUs (AMD EPYC).", "r²SCAN single point with electric field gradients (12 atoms, 320 k-points): 29 s on 4 vCPUs (AMD EPYC).", "r²SCAN single point (12 atoms, 320 k-points): 24 s on 4 vCPUs (AMD EPYC).", "Together these used 7.0 vCPU-minutes."]}}